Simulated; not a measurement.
{"formula": "Cs4Tc6Se13", "space_group": "C2/c", "property": "electric field gradients and quadrupole couplings", "method": {"name": "r²SCAN+rVV10", "program": "dft", "known_error": "In our tests on 74 crystals, 83 quadrupole couplings of various elements lay typically 10% from the measured ones, and within 25% four times in five, though small ones can be far off."}, "notes": ["The gradients are for atoms at rest. Vzz is the tensor's principal value of largest size. A coupling is the size of eQVzz/h, for the isotope's tabulated quadrupole moment Q (Stone, IAEA, INDC(NDS)-0833, 2021). A site's number counts its element's sites in the structure's order."], "caution": "Some of these results are doubtful; see the notes after them.", "structure": {"cell": {"a": 10.307, "b": 17.821, "c": 14.144, "beta": 101}, "sites": [["Cs", "8f", 0.1998, 0.019, 0.2709], ["Cs", "8f", 0.2186, 0.3808, 0.4209], ["Tc", "8f", 0.135, 0.2166, 0.0749], ["Tc", "8f", 0.1458, 0.2058, 0.8931], ["Tc", "8f", 0.1534, 0.3385, 0.9767], ["Se", "4e", 0, 0.8623, 0.25], ["Se", "8f", 0.0064, 0.4609, 0.9307], ["Se", "8f", 0.0484, 0.1812, 0.3338], ["Se", "8f", 0.0515, 0.2608, 0.5549], ["Se", "8f", 0.1316, 0.0895, 0.9938], ["Se", "8f", 0.1448, 0.3433, 0.1526], ["Se", "8f", 0.1666, 0.3225, 0.8023]], "relaxed_in": "r²SCAN+rVV10", "starting_structure": "a calculated one from the Open Quantum Materials Database"}, "values": {"sites": {"Cs1": {"Vzz_1e21_V_per_m2": -8.72, "asymmetry": 0.97, "Vzz_axis": "at 18° to its shortest bond (to Se)", "isotope": "133Cs", "quadrupole_coupling_size_MHz": 0.723, "highest_NQR_line_MHz": 0.139}, "Cs2": {"Vzz_1e21_V_per_m2": -8.22, "asymmetry": 0.17, "Vzz_axis": "at 19° to its shortest bond (to Se)", "isotope": "133Cs", "quadrupole_coupling_size_MHz": 0.682, "highest_NQR_line_MHz": 0.146}, "Tc1": {"Vzz_1e21_V_per_m2": -4.05, "asymmetry": 0.63, "isotope": "99Tc", "quadrupole_coupling_size_MHz": 12.6, "highest_NQR_line_MHz": 2.03}, "Tc2": {"Vzz_1e21_V_per_m2": -3.51, "asymmetry": 0.22, "isotope": "99Tc", "quadrupole_coupling_size_MHz": 11.0, "highest_NQR_line_MHz": 1.82}, "Tc3": {"Vzz_1e21_V_per_m2": -1.17, "asymmetry": 0.8, "isotope": "99Tc", "quadrupole_coupling_size_MHz": 3.65, "highest_NQR_line_MHz": 0.575}, "Se1": {"Vzz_1e21_V_per_m2": -26.3, "asymmetry": 0.9}, "Se2": {"Vzz_1e21_V_per_m2": 52.8, "asymmetry": 0.7}, "Se3": {"Vzz_1e21_V_per_m2": 50.1, "asymmetry": 0.75}, "Se4": {"Vzz_1e21_V_per_m2": 4.16, "asymmetry": 0.51}, "Se5": {"Vzz_1e21_V_per_m2": 3.54, "asymmetry": 0.57}, "Se6": {"Vzz_1e21_V_per_m2": -3.58, "asymmetry": 0.88}, "Se7": {"Vzz_1e21_V_per_m2": -3.1, "asymmetry": 0.56}}}, "ground_state": {"method": "r²SCAN+rVV10", "program": "dft", "energy_above_hull_meV_per_atom": 0, "magnetic_order": "none"}, "notes_on_the_results": {"notes": ["Where the asymmetry is near 1, Vzz's sign and axis say little.", "The remaining notes are on the crystal's structure and ground state.", "At its size, the gap in r²SCAN+rVV10 is typically 20 to 40% too narrow, by our tests, and can be under half the real one."]}, "run_times": {"this_property": ["r²SCAN+rVV10 single point with electric field gradients (46 atoms, 30 k-points): 2.3 min on 16 vCPUs (Intel Xeon)."]}}